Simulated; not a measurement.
{"formula": "Ba3Sr2Au4Zn2", "space_group": "P-3m1", "property": "electric field gradients and quadrupole couplings", "method": {"name": "r²SCAN+rVV10", "program": "dft", "known_error": "These runs use's own PAW data, which differ from the ground state's."}, "notes": ["The gradients are for atoms at rest. Vzz is the tensor's principal value of largest size. A coupling is the size of eQVzz/h, for the isotope's tabulated quadrupole moment Q (Stone, IAEA, INDC(NDS)-0833, 2021). A site's number counts its element's sites in the structure's order.", "Spin–orbit coupling is left out, which can move the gradients at and beside Au. In our tests it moved some heavy elements' by next to nothing, and Bi's in Bi₂Se₃ by over half."], "caution": "Some of these results are doubtful; see the notes after them.", "structure": {"cell": {"a": 4.589, "c": 19.632}, "sites": [["Ba", "1a", 0, 0, 0], ["Ba", "2c", 0, 0, 0.2289], ["Sr", "2d", "1/3", "2/3", 0.4125], ["Au", "2d", "1/3", "2/3", 0.1154], ["Au", "2d", "1/3", "2/3", 0.6699], ["Zn", "2d", "1/3", "2/3", 0.8851]], "relaxed_in": "r²SCAN+rVV10", "starting_structure": "a calculated one from the Alexandria database"}, "values": {"sites": {"Ba1": {"Vzz_1e21_V_per_m2": -7.31, "asymmetry": 0.0, "isotope": "137Ba", "quadrupole_coupling_size_MHz": 41.7, "highest_NQR_line_MHz": 20.9}, "Ba2": {"Vzz_1e21_V_per_m2": -3.16, "asymmetry": 0.0, "isotope": "137Ba", "quadrupole_coupling_size_MHz": 18.0, "highest_NQR_line_MHz": 9.0}, "Sr": {"Vzz_1e21_V_per_m2": 1.52, "asymmetry": 0.0, "isotope": "87Sr", "quadrupole_coupling_size_MHz": 11.2, "highest_NQR_line_MHz": 1.86}, "Au1": {"Vzz_1e21_V_per_m2": 26.6, "asymmetry": 0.0, "Vzz_axis": "along c", "isotope": "197Au", "quadrupole_coupling_size_MHz": 352, "highest_NQR_line_MHz": 176}, "Au2": {"Vzz_1e21_V_per_m2": -0.41, "asymmetry": 0.0, "Vzz_axis": "along c", "isotope": "197Au", "quadrupole_coupling_size_MHz": 5.4, "highest_NQR_line_MHz": 2.7}, "Zn": {"Vzz_1e21_V_per_m2": 7.99, "asymmetry": 0.0, "isotope": "67Zn", "quadrupole_coupling_size_MHz": 23.6, "highest_NQR_line_MHz": 7.07}}}, "ground_state": {"method": "r²SCAN+rVV10", "program": "dft", "energy_above_hull_meV_per_atom": 61, "magnetic_order": "none"}, "notes_on_the_results": {"notes": ["At Au2, a coarser mesh of k-points changes the gradient by 24%.", "By Löwdin's projections in the DFT code, Au1's d orbitals hold 9.73 electrons, and dxy + dx²−y² − (dxz + dyz)/2 − dz² is 0.00, with z along the axis of Vzz; Au2's d orbitals hold 9.71 electrons, and dxy + dx²−y² − (dxz + dyz)/2 − dz² is 0.00, with z along the axis of Vzz. These counts move charge from anions to cations, so they compare only between sites with like neighbours, and to about 0.03 electron. A positive imbalance makes Vzz more positive, but uneven p orbitals, which aren't counted, often outweigh it.", "The gradient at Au1 and Au2 is less sure than the known error says. Those of linear gold(I) were 11 to 38% too small, and those of square-planar gold(III) up to 1.9 mm/s off, most of all where the measured one is near zero.", "At Ba1, Ba2, Sr and Zn, a coarser mesh of k-points may change the gradient by up to a quarter, or by 0.04 × 10²¹ V/m² where it is small."]}, "run_times": {"this_property": ["r²SCAN+rVV10 single point with electric field gradients (11 atoms, 784 k-points): 4.3 min on 4 vCPUs (Intel Xeon).", "r²SCAN+rVV10 single point with electric field gradients on a coarser k-mesh as a check (11 atoms, 288 k-points): 38 s on 4 vCPUs (Intel Xeon).", "r²SCAN+rVV10 single point (11 atoms, 288 k-points): 23 s on 16 vCPUs (Intel Xeon).", "Together these used 26 vCPU-minutes."]}}